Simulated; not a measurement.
{"series": "A molecule breaks one of a surface atom's bonds (the etchant: HI; the proton's relay: none; the surface: Si(110), with one H on each top Si atom; the site: 1; the atom's end groups at first: I; the kind of bond: one to the solid; the earlier steps' gas: HI)", "what_changes": "the number of earlier steps on that atom, and where an atom has unlike bonds the one that breaks", "about": "These values are gathered from the members' own records, and the series may have further members that aren't given here. A pair of members is compared in the methods that have both. The methods disagree on it if two put it in opposite orders, each by more than any stated margin, and it's otherwise too close to tell if one is within that margin. Signs are counted likewise. A percentage is null where the mean size is within the margin. Agreement between methods doesn't show that they're right.", "quantities": [{"quantity": "the largest rise on the whole way from the reactants to the products, any desorption included, in eV", "methods_and_checks": [{"for": ["0, (*Si)(*SiH)₂SiI, bond to *Si (a back bond)", "0, (*Si)(*SiH)₂SiI, bond to *SiH (a chain bond)"], "about": "Plane-wave PAW DFT on slabs in VASP 6.6.1, with no zero-point terms. A learned potential proposed the structures, r²SCAN+rVV10 converged them, and any other method is a single point on those. Where 17 saddles from the same search were set against experiments, mostly for small molecules on silicon and metals, r²SCAN+rVV10's energy from the gas was off by 0.38 eV on average (70% of their mean size), and too low in 16. Against seven measured activation energies of eliminations from silanes, halodisilanes and germanes in the gas, r²SCAN+rVV10 with zero-point terms was off by 0.18 eV on average (8%), and missed our mark on the changes between like reactions (0.28 eV off, or about 100% of their mean size). On those molecules ωB97M-V (7%) and CCSD(T) (5%) met our marks. The highest step of one atom's removal didn't predict the measured activation energies of eight whole etches of Si and SiO₂, and missed our mark. Three of those, all by halogens or their atoms, had a stage for which no path to a stable product was found, and the other five were off by 0.8 eV on average (about 80%). These checks, and any counts of repeated searches, are from calculations in our DFT code, another code. The quickest 26 of 28 steps that were searched afresh in both codes had the same sort of outcome, though in one a search found only a part of the path. Their r²SCAN+rVV10 barriers and other energies differed by a mean 0.018 eV (under 2%), and by at most 0.05 eV but for two reaction energies (0.13 and 0.28 eV), whose searches probably found different products. The other 2 weren't compared. RPBE has no dispersion term, so can put a state that dispersion binds, as it does a large adsorbed molecule, far too high. The methods' agreement is therefore also counted without it. A value “on a cluster” is a hybrid's on the slab, corrected to the named method on a cluster that is cut from it, and so isn't independent of that hybrid's."}, {"for": ["1, (*Si)(*SiH)SiI₂, bond to *SiH (a chain bond)"], "about": "Plane-wave PAW DFT on slabs in VASP 6.6.1, with no zero-point terms. A learned potential proposed the structures, r²SCAN+rVV10 converged them, and any other method is a single point on those. Where 17 saddles from the same search were set against experiments, mostly for small molecules on silicon and metals, r²SCAN+rVV10's energy from the gas was off by 0.38 eV on average (70% of their mean size), and too low in 16. Against seven measured activation energies of eliminations from silanes, halodisilanes and germanes in the gas, r²SCAN+rVV10 with zero-point terms was off by 0.18 eV on average (8%), and missed our mark on the changes between like reactions (0.28 eV off, or about 100% of their mean size). On those molecules ωB97M-V (7%) and CCSD(T) (5%) met our marks. The highest step of one atom's removal didn't predict the measured activation energies of eight whole etches of Si and SiO₂, and missed our mark. Three of those, all by halogens or their atoms, had a stage for which no path to a stable product was found, and the other five were off by 0.8 eV on average (about 80%). These checks, and any counts of repeated searches, are from calculations in our DFT code, another code. The quickest 26 of 28 steps that were searched afresh in both codes had the same sort of outcome, though in one a search found only a part of the path. Their r²SCAN+rVV10 barriers and other energies differed by a mean 0.018 eV (under 2%), and by at most 0.05 eV but for two reaction energies (0.13 and 0.28 eV), whose searches probably found different products. The other 2 weren't compared. RPBE has no dispersion term, so can put a state that dispersion binds, as it does a large adsorbed molecule, far too high. The methods' agreement is therefore also counted without it."}], "members": [{"member": "0, (*Si)(*SiH)₂SiI, bond to *Si (a back bond)", "r²SCAN+rVV10": 2.52, "CCSD(T) on a cluster": 2.77, "HSE06-D3(BJ)": 2.51, "rev-vdW-DF2": 2.27, "RPBE": 2.68, "ωB97M-V on a cluster": 2.86}, {"member": "0, (*Si)(*SiH)₂SiI, bond to *SiH (a chain bond)", "note": "No saddle was found.", "r²SCAN+rVV10": 1.92, "CCSD(T) on a cluster": 2.06, "HSE06-D3(BJ)": 1.93, "rev-vdW-DF2": 1.8, "RPBE": 2.21, "ωB97M-V on a cluster": 1.96}, {"member": "1, (*Si)(*SiH)SiI₂, bond to *SiH (a chain bond)", "note": "No path was found. Earlier steps pressed their atoms into a tight place, and the value includes the relief of any strain there."}], "agreement": {"margin": 0.03, "all methods but CCSD(T) on a cluster and RPBE and ωB97M-V on a cluster": {"on_each_member's_sign": {"agree": 2, "disagree": 0}, "on_each_pair's_order": {"agree": 1, "disagree": 0}}, "all methods": {"on_each_member's_sign": {"agree": 2, "disagree": 0}, "on_each_pair's_order": {"agree": 1, "disagree": 0}}, "HSE06-D3(BJ) against r²SCAN+rVV10": {"on_each_member's_sign": {"agree": 2, "disagree": 0}, "on_each_pair's_order": {"agree": 1, "disagree": 0}, "mean_difference": 0.0, "mean_absolute_difference_as_percent_of_the_mean_size": 0.5, "mean_absolute_difference_in_changes_between_members_as_percent_of_their_mean_size": 3.3}, "rev-vdW-DF2 against r²SCAN+rVV10": {"on_each_member's_sign": {"agree": 2, "disagree": 0}, "on_each_pair's_order": {"agree": 1, "disagree": 0}, "mean_difference": -0.185, "mean_absolute_difference_as_percent_of_the_mean_size": 8.3, "mean_absolute_difference_in_changes_between_members_as_percent_of_their_mean_size": 21.7}, "CCSD(T) on a cluster against r²SCAN+rVV10": {"on_each_member's_sign": {"agree": 2, "disagree": 0}, "on_each_pair's_order": {"agree": 1, "disagree": 0}, "mean_difference": 0.195, "mean_absolute_difference_as_percent_of_the_mean_size": 8.8, "mean_absolute_difference_in_changes_between_members_as_percent_of_their_mean_size": 18.3}, "RPBE against r²SCAN+rVV10": {"on_each_member's_sign": {"agree": 2, "disagree": 0}, "on_each_pair's_order": {"agree": 1, "disagree": 0}, "mean_difference": 0.225, "mean_absolute_difference_as_percent_of_the_mean_size": 10.1, "mean_absolute_difference_in_changes_between_members_as_percent_of_their_mean_size": 21.7}, "ωB97M-V on a cluster against r²SCAN+rVV10": {"on_each_member's_sign": {"agree": 2, "disagree": 0}, "on_each_pair's_order": {"agree": 1, "disagree": 0}, "mean_difference": 0.19, "mean_absolute_difference_as_percent_of_the_mean_size": 8.6, "mean_absolute_difference_in_changes_between_members_as_percent_of_their_mean_size": 50.0}}}, {"quantity": "the adsorption energy, in eV", "methods_and_checks": [{"for": ["0, (*Si)(*SiH)₂SiI, bond to *Si (a back bond)", "0, (*Si)(*SiH)₂SiI, bond to *SiH (a chain bond)"], "about": "Plane-wave PAW DFT on slabs in VASP 6.6.1, with no zero-point terms. A learned potential proposed the structures, r²SCAN+rVV10 converged them, and any other method is a single point on those. Where 17 saddles from the same search were set against experiments, mostly for small molecules on silicon and metals, r²SCAN+rVV10's energy from the gas was off by 0.38 eV on average (70% of their mean size), and too low in 16. Against seven measured activation energies of eliminations from silanes, halodisilanes and germanes in the gas, r²SCAN+rVV10 with zero-point terms was off by 0.18 eV on average (8%), and missed our mark on the changes between like reactions (0.28 eV off, or about 100% of their mean size). On those molecules ωB97M-V (7%) and CCSD(T) (5%) met our marks. The highest step of one atom's removal didn't predict the measured activation energies of eight whole etches of Si and SiO₂, and missed our mark. Three of those, all by halogens or their atoms, had a stage for which no path to a stable product was found, and the other five were off by 0.8 eV on average (about 80%). These checks, and any counts of repeated searches, are from calculations in our DFT code, another code. The quickest 26 of 28 steps that were searched afresh in both codes had the same sort of outcome, though in one a search found only a part of the path. Their r²SCAN+rVV10 barriers and other energies differed by a mean 0.018 eV (under 2%), and by at most 0.05 eV but for two reaction energies (0.13 and 0.28 eV), whose searches probably found different products. The other 2 weren't compared. RPBE has no dispersion term, so can put a state that dispersion binds, as it does a large adsorbed molecule, far too high. The methods' agreement is therefore also counted without it. A value “on a cluster” is a hybrid's on the slab, corrected to the named method on a cluster that is cut from it, and so isn't independent of that hybrid's."}, {"for": ["1, (*Si)(*SiH)SiI₂, bond to *SiH (a chain bond)"], "about": "Plane-wave PAW DFT on slabs in VASP 6.6.1, with no zero-point terms. A learned potential proposed the structures, r²SCAN+rVV10 converged them, and any other method is a single point on those. Where 17 saddles from the same search were set against experiments, mostly for small molecules on silicon and metals, r²SCAN+rVV10's energy from the gas was off by 0.38 eV on average (70% of their mean size), and too low in 16. Against seven measured activation energies of eliminations from silanes, halodisilanes and germanes in the gas, r²SCAN+rVV10 with zero-point terms was off by 0.18 eV on average (8%), and missed our mark on the changes between like reactions (0.28 eV off, or about 100% of their mean size). On those molecules ωB97M-V (7%) and CCSD(T) (5%) met our marks. The highest step of one atom's removal didn't predict the measured activation energies of eight whole etches of Si and SiO₂, and missed our mark. Three of those, all by halogens or their atoms, had a stage for which no path to a stable product was found, and the other five were off by 0.8 eV on average (about 80%). These checks, and any counts of repeated searches, are from calculations in our DFT code, another code. The quickest 26 of 28 steps that were searched afresh in both codes had the same sort of outcome, though in one a search found only a part of the path. Their r²SCAN+rVV10 barriers and other energies differed by a mean 0.018 eV (under 2%), and by at most 0.05 eV but for two reaction energies (0.13 and 0.28 eV), whose searches probably found different products. The other 2 weren't compared. RPBE has no dispersion term, so can put a state that dispersion binds, as it does a large adsorbed molecule, far too high. The methods' agreement is therefore also counted without it."}], "members": [{"member": "0, (*Si)(*SiH)₂SiI, bond to *Si (a back bond)", "r²SCAN+rVV10": -0.2, "CCSD(T) on a cluster": -0.23, "HSE06-D3(BJ)": -0.27, "rev-vdW-DF2": -0.22, "RPBE": 0.08, "ωB97M-V on a cluster": -0.22}, {"member": "0, (*Si)(*SiH)₂SiI, bond to *SiH (a chain bond)", "r²SCAN+rVV10": -0.21, "CCSD(T) on a cluster": -0.23, "HSE06-D3(BJ)": -0.31, "rev-vdW-DF2": -0.24, "RPBE": 0.03, "ωB97M-V on a cluster": -0.23}, {"member": "1, (*Si)(*SiH)SiI₂, bond to *SiH (a chain bond)", "note": "Its own record lists a doubt. Earlier steps pressed their atoms into a tight place, and the value includes the relief of any strain there.", "r²SCAN+rVV10": -0.26, "HSE06-D3(BJ)": -0.35, "rev-vdW-DF2": -0.29, "RPBE": 0.05}], "agreement": {"margin": 0.03, "all methods but CCSD(T) on a cluster and RPBE and ωB97M-V on a cluster": {"on_each_member's_sign": {"agree": 3, "disagree": 0}, "on_each_pair's_order": {"agree": 2, "disagree": 0, "too_close_to_tell": 1}}, "all methods": {"on_each_member's_sign": {"agree": 0, "disagree": 2, "too_close_to_tell": 1}, "on_each_pair's_order": {"agree": 0, "disagree": 0, "too_close_to_tell": 3}}, "HSE06-D3(BJ) against r²SCAN+rVV10": {"on_each_member's_sign": {"agree": 3, "disagree": 0}, "on_each_pair's_order": {"agree": 2, "disagree": 0, "too_close_to_tell": 1}, "mean_difference": -0.0867, "mean_absolute_difference_as_percent_of_the_mean_size": 38.8, "mean_absolute_difference_in_changes_between_members_as_percent_of_their_mean_size": 50.0}, "rev-vdW-DF2 against r²SCAN+rVV10": {"on_each_member's_sign": {"agree": 3, "disagree": 0}, "on_each_pair's_order": {"agree": 2, "disagree": 0, "too_close_to_tell": 1}, "mean_difference": -0.0267, "mean_absolute_difference_as_percent_of_the_mean_size": 11.9, "mean_absolute_difference_in_changes_between_members_as_percent_of_their_mean_size": 16.7}, "RPBE against r²SCAN+rVV10": {"on_each_member's_sign": {"agree": 0, "disagree": 2, "too_close_to_tell": 1}, "on_each_pair's_order": {"agree": 0, "disagree": 0, "too_close_to_tell": 3}, "mean_difference": 0.277, "mean_absolute_difference_as_percent_of_the_mean_size": 123.9, "mean_absolute_difference_in_changes_between_members_as_percent_of_their_mean_size": 116.7}, "CCSD(T) on a cluster against r²SCAN+rVV10": {"on_each_member's_sign": {"agree": 2, "disagree": 0}, "on_each_pair's_order": {"agree": 0, "disagree": 0, "too_close_to_tell": 1}, "mean_difference": -0.025, "mean_absolute_difference_as_percent_of_the_mean_size": 12.2, "mean_absolute_difference_in_changes_between_members_as_percent_of_their_mean_size": null}, "ωB97M-V on a cluster against r²SCAN+rVV10": {"on_each_member's_sign": {"agree": 2, "disagree": 0}, "on_each_pair's_order": {"agree": 0, "disagree": 0, "too_close_to_tell": 1}, "mean_difference": -0.02, "mean_absolute_difference_as_percent_of_the_mean_size": 9.8, "mean_absolute_difference_in_changes_between_members_as_percent_of_their_mean_size": null}}}, {"quantity": "the reaction energy, in eV", "methods_and_checks": [{"for": ["0, (*Si)(*SiH)₂SiI, bond to *Si (a back bond)", "0, (*Si)(*SiH)₂SiI, bond to *SiH (a chain bond)"], "about": "Plane-wave PAW DFT on slabs in VASP 6.6.1, with no zero-point terms. A learned potential proposed the structures, r²SCAN+rVV10 converged them, and any other method is a single point on those. Where 17 saddles from the same search were set against experiments, mostly for small molecules on silicon and metals, r²SCAN+rVV10's energy from the gas was off by 0.38 eV on average (70% of their mean size), and too low in 16. Against seven measured activation energies of eliminations from silanes, halodisilanes and germanes in the gas, r²SCAN+rVV10 with zero-point terms was off by 0.18 eV on average (8%), and missed our mark on the changes between like reactions (0.28 eV off, or about 100% of their mean size). On those molecules ωB97M-V (7%) and CCSD(T) (5%) met our marks. The highest step of one atom's removal didn't predict the measured activation energies of eight whole etches of Si and SiO₂, and missed our mark. Three of those, all by halogens or their atoms, had a stage for which no path to a stable product was found, and the other five were off by 0.8 eV on average (about 80%). These checks, and any counts of repeated searches, are from calculations in our DFT code, another code. The quickest 26 of 28 steps that were searched afresh in both codes had the same sort of outcome, though in one a search found only a part of the path. Their r²SCAN+rVV10 barriers and other energies differed by a mean 0.018 eV (under 2%), and by at most 0.05 eV but for two reaction energies (0.13 and 0.28 eV), whose searches probably found different products. The other 2 weren't compared. RPBE has no dispersion term, so can put a state that dispersion binds, as it does a large adsorbed molecule, far too high. The methods' agreement is therefore also counted without it. A value “on a cluster” is a hybrid's on the slab, corrected to the named method on a cluster that is cut from it, and so isn't independent of that hybrid's."}, {"for": ["1, (*Si)(*SiH)SiI₂, bond to *SiH (a chain bond)"], "about": "Plane-wave PAW DFT on slabs in VASP 6.6.1, with no zero-point terms. A learned potential proposed the structures, r²SCAN+rVV10 converged them, and any other method is a single point on those. Where 17 saddles from the same search were set against experiments, mostly for small molecules on silicon and metals, r²SCAN+rVV10's energy from the gas was off by 0.38 eV on average (70% of their mean size), and too low in 16. Against seven measured activation energies of eliminations from silanes, halodisilanes and germanes in the gas, r²SCAN+rVV10 with zero-point terms was off by 0.18 eV on average (8%), and missed our mark on the changes between like reactions (0.28 eV off, or about 100% of their mean size). On those molecules ωB97M-V (7%) and CCSD(T) (5%) met our marks. The highest step of one atom's removal didn't predict the measured activation energies of eight whole etches of Si and SiO₂, and missed our mark. Three of those, all by halogens or their atoms, had a stage for which no path to a stable product was found, and the other five were off by 0.8 eV on average (about 80%). These checks, and any counts of repeated searches, are from calculations in our DFT code, another code. The quickest 26 of 28 steps that were searched afresh in both codes had the same sort of outcome, though in one a search found only a part of the path. Their r²SCAN+rVV10 barriers and other energies differed by a mean 0.018 eV (under 2%), and by at most 0.05 eV but for two reaction energies (0.13 and 0.28 eV), whose searches probably found different products. The other 2 weren't compared. RPBE has no dispersion term, so can put a state that dispersion binds, as it does a large adsorbed molecule, far too high. The methods' agreement is therefore also counted without it."}], "members": [{"member": "0, (*Si)(*SiH)₂SiI, bond to *Si (a back bond)", "r²SCAN+rVV10": -0.3, "CCSD(T) on a cluster": -0.29, "HSE06-D3(BJ)": -0.34, "rev-vdW-DF2": -0.33, "RPBE": 0.13, "ωB97M-V on a cluster": -0.39}, {"member": "0, (*Si)(*SiH)₂SiI, bond to *SiH (a chain bond)", "note": "It's to the lowest product found, which is at another bond or site than the path. The path's own is +1.71 eV in r²SCAN+rVV10.", "r²SCAN+rVV10": 1.53, "HSE06-D3(BJ)": 1.35, "rev-vdW-DF2": 1.34, "RPBE": 2.02}, {"member": "1, (*Si)(*SiH)SiI₂, bond to *SiH (a chain bond)", "note": "Other bonds changed too, so its value isn't this step's. Earlier steps pressed their atoms into a tight place, and the value includes the relief of any strain there."}], "agreement": {"margin": 0.03, "all methods but CCSD(T) on a cluster and RPBE and ωB97M-V on a cluster": {"on_each_member's_sign": {"agree": 2, "disagree": 0}, "on_each_pair's_order": {"agree": 1, "disagree": 0}}, "all methods": {"on_each_member's_sign": {"agree": 1, "disagree": 1}, "on_each_pair's_order": {"agree": 1, "disagree": 0}}, "HSE06-D3(BJ) against r²SCAN+rVV10": {"on_each_member's_sign": {"agree": 2, "disagree": 0}, "on_each_pair's_order": {"agree": 1, "disagree": 0}, "mean_difference": -0.11, "mean_absolute_difference_as_percent_of_the_mean_size": 12.0, "mean_absolute_difference_in_changes_between_members_as_percent_of_their_mean_size": 7.7}, "rev-vdW-DF2 against r²SCAN+rVV10": {"on_each_member's_sign": {"agree": 2, "disagree": 0}, "on_each_pair's_order": {"agree": 1, "disagree": 0}, "mean_difference": -0.11, "mean_absolute_difference_as_percent_of_the_mean_size": 12.0, "mean_absolute_difference_in_changes_between_members_as_percent_of_their_mean_size": 8.7}, "RPBE against r²SCAN+rVV10": {"on_each_member's_sign": {"agree": 1, "disagree": 1}, "on_each_pair's_order": {"agree": 1, "disagree": 0}, "mean_difference": 0.46, "mean_absolute_difference_as_percent_of_the_mean_size": 50.3, "mean_absolute_difference_in_changes_between_members_as_percent_of_their_mean_size": 3.3}}}]}